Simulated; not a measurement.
{"material": "amorphous Si₂Ta₂O₉ on SiGe₃", "family": "amorphous insulators on silicon, germanium and other cubic channels", "design": {"channel": "SiGe3", "host": "Ta", "guest": "Si", "share": 0.5, "nitrogen": 0}, "what": "one periodic stack of amorphous Si₂Ta₂O₉ and SiGe₃(001), with two interfaces", "formula": "Ta20Ge64O106Si44", "method": "A stack is periodic, with two abrupt interfaces on SiGe₃(001), and has no native oxide, interlayer, hydrogen or fixed charge. The insulator has just enough extra anions to take the electrons of the faces' cut bonds. The channel is an unstrained, ordered cell of eight atoms, and not a random alloy. The insulator was melted and quenched between the faces by the learned potential PET-MAD, with every mass set to 25 u, under restraints that keep the channel whole, its back bonds free of anions, the anions apart and the film unpolarised. Then r²SCAN relaxed it for up to about eight steps at one k-point, with the channel's inner planes held, and lined up the two sides by the potentials at their atoms. The insulator's edges are medians over 6 cells of the glass alone, which PET-MAD quenched and r²SCAN relaxed. They are from PBE0 with 1/ε∞ of exact exchange, in one snapshot of PET-MAD's zero-point and 300 K vibrations. The channel's edges are HSE06's at r²SCAN's lattice, with the valence edge raised as spin–orbit coupling raises r²SCAN's. The code is our DFT code, but for the channel's lattice and spin–orbit shift and the glass's ε∞, which are VASP's.", "check_against_measurements": {"summary": "This method failed its check, against internal photoemission from one group on 12 channels and photoemission from seven groups on silicon. Between channels, a change in the insulator's conduction edge over the channel's valence edge was 0.68 eV off (root mean square), where 0.5 was allowed and predicting no change gives 0.70. A change of insulator was 0.69 eV off for electrons, against 0.64, and 0.87 for holes, against 0.92. Without silica, both were about twice as far off as predicting no change. Against internal photoemission, the conduction edges of insulators other than silica lay 0.5 eV too low on silicon, on average, and 0.5 eV too high on germanium. Barriers for holes were 0.7 eV too high on average, and Al₂O₃'s and HfO₂'s on silicon 0.9 to 2.3 eV too high. Nine of the alloy channels weren't compared, SiGe among them. The channel's gap, which the barrier for electrons subtracts, is unchecked, as are the density, the permittivity and the bonds.", "properties": {}}, "caveats": ["The potential feels no long-range field, and it sets where the ions near the interface end up, and so the interface's dipole. Melting eight pairs again in r²SCAN moved their mean barriers by up to 0.7 eV, and the standard errors leave that out.", "A stack has a gap if r²SCAN gives it over 0.3 eV at its one k-point. The others are averaged in, and the mean is unsound if they are the majority.", "By our own rule, a cell is partly crystallised if its cations' strongest Bragg peak is over half a perfect crystal's. Glassy ones have 0.15 to 0.4 of it, and some lie between.", "The hybrid's gaps of these glasses can miss those of real films by about 2 eV either way. Silica's is 9.9 eV against a measured 8.9 (Afanas'ev and Stesmans, 2000)."], "this_stack": {"electron_barrier_ev": 1.75, "hole_barrier_ev": 4.191, "r2scan_gap_at_one_k_point_ev": 1.217}, "mean_of_all_stacks": {"electron_barrier_ev": 1.589, "hole_barrier_ev": 4.35, "percent_with_a_gap": 100.0}, "partly_crystallised": false, "strongest_bragg_peak_of_the_cations": 0.216, "mean_atom_of_the_channel_faces": {"bonds_to_insulator_anions": 2.062, "bonds_to_insulator_cations": 0.062, "bonds_along_the_face": 0.0, "share_with_under_four_bonds": 0.0}, "largest_force_left_ev_angstrom": 0.079, "quench_ps": 13.8, "structure_from_learned_potential": {"lattice_angstrom": [[11.229, 0.0, 0.0], [0.0, 11.229, 0.0], [0.0, 0.0, 33.496]], "sites_fractional": [["Ge", 0.9916, 0.982, 0.4118], ["Ge", 0.2473, 0.3014, 0.4311], ["Ge", 0.9703, 0.5154, 0.4078], ["Ge", 0.2759, 0.7952, 0.4179], ["Ge", 0.4882, 0.0084, 0.4122], ["Ge", 0.7588, 0.2704, 0.4172], ["Ge", 0.4818, 0.4952, 0.4264], ["Ge", 0.7583, 0.8132, 0.4212], ["Ge", 0.352, 0.1459, 0.3813], ["Ge", 0.3726, 0.6299, 0.381], ["Ge", 0.8735, 0.13, 0.3757], ["Ge", 0.8442, 0.6507, 0.3721], ["Si", 0.1254, 0.3927, 0.3784], ["Si", 0.1353, 0.8841, 0.372], ["Si", 0.6188, 0.3887, 0.3793], ["Si", 0.6251, 0.8941, 0.3723], ["Si", 0.2546, 0.0103, 0.3347], ["Si", 0.2527, 0.5056, 0.3367], ["Si", 0.7536, 0.0064, 0.3334], ["Si", 0.7451, 0.4986, 0.3349], ["Ge", 0.0072, 0.2568, 0.3368], ["Ge", 0.0036, 0.7516, 0.3351], ["Ge", 0.4972, 0.2551, 0.3387], ["Ge", 0.5031, 0.7513, 0.337], ["Ge", 0.1264, 0.1236, 0.2933], ["Ge", 0.3736, 0.3764, 0.2933], ["Ge", 0.1264, 0.6236, 0.2933], ["Ge", 0.3736, 0.8764, 0.2933], ["Ge", 0.6264, 0.1236, 0.2933], ["Ge", 0.8736, 0.3764, 0.2933], ["Ge", 0.6264, 0.6236, 0.2933], ["Ge", 0.8736, 0.8764, 0.2933], ["Ge", 0.0014, 0.9986, 0.2505], ["Ge", 0.2486, 0.2514, 0.2505], ["Ge", 0.0014, 0.4986, 0.2505], ["Ge", 0.2486, 0.7514, 0.2505], ["Ge", 0.5014, 0.9986, 0.2505], ["Ge", 0.7486, 0.2514, 0.2505], ["Ge", 0.5014, 0.4986, 0.2505], ["Ge", 0.7486, 0.7514, 0.2505], ["Ge", 0.3736, 0.1236, 0.2086], ["Ge", 0.3736, 0.6236, 0.2086], ["Ge", 0.8736, 0.1236, 0.2086], ["Ge", 0.8736, 0.6236, 0.2086], ["Si", 0.1264, 0.3764, 0.2086], ["Si", 0.1264, 0.8764, 0.2086], ["Si", 0.6264, 0.3764, 0.2086], ["Si", 0.6264, 0.8764, 0.2086], ["Si", 0.2486, 0.9986, 0.1676], ["Si", 0.2486, 0.4986, 0.1676], ["Si", 0.7486, 0.9986, 0.1676], ["Si", 0.7486, 0.4986, 0.1676], ["Ge", 0.0014, 0.2514, 0.1676], ["Ge", 0.0014, 0.7514, 0.1676], ["Ge", 0.5014, 0.2514, 0.1676], ["Ge", 0.5014, 0.7514, 0.1676], ["Ge", 0.1264, 0.1236, 0.1257], ["Ge", 0.3736, 0.3764, 0.1257], ["Ge", 0.1264, 0.6236, 0.1257], ["Ge", 0.3736, 0.8764, 0.1257], ["Ge", 0.6264, 0.1236, 0.1257], ["Ge", 0.8736, 0.3764, 0.1257], ["Ge", 0.6264, 0.6236, 0.1257], ["Ge", 0.8736, 0.8764, 0.1257], ["Ge", 0.0099, 0.9931, 0.0852], ["Ge", 0.247, 0.2513, 0.0838], ["Ge", 0.0033, 0.4973, 0.0809], ["Ge", 0.2537, 0.746, 0.0804], ["Ge", 0.5026, 0.9972, 0.0812], ["Ge", 0.7482, 0.2506, 0.0824], ["Ge", 0.5005, 0.4955, 0.0819], ["Ge", 0.7476, 0.7521, 0.082], ["Ge", 0.3656, 0.12, 0.0431], ["Ge", 0.3708, 0.6095, 0.037], ["Ge", 0.8779, 0.1146, 0.047], ["Ge", 0.8694, 0.6194, 0.0406], ["Si", 0.1308, 0.3721, 0.0394], ["Si", 0.1368, 0.8819, 0.0407], ["Si", 0.6224, 0.37, 0.0397], ["Si", 0.6303, 0.8796, 0.0377], ["Si", 0.2375, 0.0221, 0.9964], ["Si", 0.266, 0.4619, 0.9939], ["Si", 0.7798, 0.9892, 0.0011], ["Si", 0.7273, 0.5096, 0.0006], ["Ge", 0.0195, 0.2168, 0.0046], ["Ge", 0.9791, 0.7795, 0.0071], ["Ge", 0.4746, 0.2533, 0.9997], ["Ge", 0.5258, 0.7223, 0.0003], ["O", 0.9719, 0.5547, 0.4602], ["Ta", 0.6776, 0.6289, 0.6134], ["Si", 0.9372, 0.1718, 0.7289], ["O", 0.7947, 0.7443, 0.778], ["Si", 0.2644, 0.8459, 0.5095], ["O", 0.2892, 0.7253, 0.5369], ["O", 0.4676, 0.2861, 0.774], ["O", 0.3088, 0.497, 0.6695], ["O", 0.4947, 0.3915, 0.844], ["O", 0.5714, 0.7751, 0.5215], ["O", 0.0497, 0.7347, 0.9633], ["O", 0.5679, 0.7142, 0.8153], ["O", 0.1877, 0.93, 0.7082], ["O", 0.4033, 0.2235, 0.8944], ["Ta", 0.9211, 0.631, 0.7912], ["O", 0.5548, 0.0772, 0.4533], ["O", 0.2876, 0.6803, 0.922], ["O", 0.1282, 0.9507, 0.632], ["Ta", 0.6926, 0.3577, 0.6711], ["O", 0.9151, 0.8447, 0.4188], ["O", 0.6019, 0.0091, 0.5303], ["O", 0.6809, 0.3523, 0.7962], ["Ta", 0.0943, 0.328, 0.5301], ["O", 0.9112, 0.0596, 0.9066], ["O", 0.1928, 0.7066, 0.6175], ["O", 0.8488, 0.6884, 0.6001], ["O", 0.1301, 0.114, 0.987], ["O", 0.9522, 0.2636, 0.6925], ["Si", 0.4271, 0.6992, 0.9139], ["O", 0.941, 0.9164, 0.5734], ["Si", 0.898, 0.6869, 0.648], ["O", 0.1683, 0.7028, 0.6978], ["O", 0.5095, 0.513, 0.7782], ["O", 0.0737, 0.6037, 0.9], ["O", 0.7459, 0.3891, 0.7229], ["O", 0.7358, 0.4827, 0.8874], ["O", 0.9451, 0.2346, 0.9587], ["Ta", 0.0172, 0.0174, 0.5117], ["Ta", 0.6479, 0.8162, 0.7672], ["Ta", 0.9783, 0.3049, 0.6359], ["O", 0.8005, 0.9781, 0.6452], ["Si", 0.0637, 0.6073, 0.7043], ["O", 0.3757, 0.5522, 0.5934], ["Ta", 0.9349, 0.7556, 0.545], ["O", 0.9793, 0.8291, 0.8961], ["O", 0.3719, 0.3671, 0.9795], ["Ta", 0.4267, 0.4427, 0.6338], ["O", 0.948, 0.3715, 0.5078], ["O", 0.0599, 0.652, 0.5527], ["O", 0.389, 0.3059, 0.614], ["O", 0.4036, 0.8822, 0.427], ["O", 0.0681, 0.114, 0.7385], ["Si", 0.9082, 0.9432, 0.8782], ["Ta", 0.9578, 0.9706, 0.6255], ["Ta", 0.6497, 0.6329, 0.5011], ["O", 0.6753, 0.903, 0.7215], ["O", 0.3687, 0.8461, 0.6522], ["O", 0.8598, 0.6487, 0.9244], ["O", 0.6465, 0.5866, 0.5615], ["O", 0.7466, 0.4864, 0.4901], ["O", 0.4863, 0.7688, 0.952], ["Ta", 0.4411, 0.3979, 0.897], ["Ta", 0.4325, 0.2266, 0.7237], ["O", 0.1869, 0.5184, 0.9595], ["O", 0.8332, 0.0781, 0.7174], ["O", 0.7783, 0.4326, 0.9633], ["Ta", 0.1744, 0.9595, 0.8394], ["Si", 0.2185, 0.6636, 0.8233], ["O", 0.0083, 0.9819, 0.8434], ["O", 0.2048, 0.9982, 0.7868], ["O", 0.3306, 0.6661, 0.7919], ["O", 0.7747, 0.256, 0.9094], ["Ta", 0.4162, 0.0733, 0.9161], ["O", 0.9654, 0.6514, 0.7358], ["O", 0.6739, 0.7173, 0.8857], ["O", 0.7016, 0.2013, 0.6596], ["O", 0.8725, 0.385, 0.431], ["O", 0.39, 0.9165, 0.5091], ["O", 0.7562, 0.081, 0.964], ["O", 0.2786, 0.0266, 0.8752], ["O", 0.7439, 0.9362, 0.4578], ["Ta", 0.6047, 0.8527, 0.8604], ["Ta", 0.2047, 0.8274, 0.661], ["O", 0.1311, 0.3578, 0.6518], ["O", 0.1656, 0.9331, 0.5279], ["O", 0.1933, 0.4575, 0.5482], ["O", 0.8605, 0.6363, 0.845], ["Si", 0.8475, 0.1565, 0.9346], ["O", 0.5205, 0.5548, 0.4738], ["O", 0.6097, 0.9284, 0.8069], ["O", 0.8098, 0.6862, 0.5211], ["O", 0.6976, 0.7031, 0.452], ["O", 0.9941, 0.5865, 0.6615], ["O", 0.7677, 0.6501, 0.6649], ["O", 0.3215, 0.1012, 0.7327], ["O", 0.6079, 0.4821, 0.6349], ["O", 0.9648, 0.813, 0.6552], ["Si", 0.541, 0.3872, 0.7989], ["O", 0.4663, 0.9015, 0.582], ["O", 0.3089, 0.9953, 0.9552], ["O", 0.5623, 0.1249, 0.715], ["O", 0.0859, 0.1591, 0.5354], ["O", 0.2791, 0.4249, 0.9042], ["Ta", 0.6911, 0.0375, 0.6855], ["O", 0.972, 0.139, 0.6244], ["Si", 0.7973, 0.3612, 0.7679], ["O", 0.854, 0.0678, 0.5146], ["O", 0.7356, 0.2207, 0.4661], ["O", 0.8841, 0.2472, 0.7673], ["Si", 0.4719, 0.6506, 0.7848], ["O", 0.7736, 0.9156, 0.8644], ["O", 0.6359, 0.6126, 0.9867], ["O", 0.8295, 0.3946, 0.6382], ["Si", 0.212, 0.5599, 0.9083], ["O", 0.5777, 0.3609, 0.93], ["Si", 0.78, 0.6203, 0.8852], ["O", 0.248, 0.5724, 0.8573], ["O", 0.0165, 0.3381, 0.5824], ["Ta", 0.2273, 0.6141, 0.5717], ["O", 0.9695, 0.8508, 0.5015], ["O", 0.1222, 0.4822, 0.7182], ["Si", 0.718, 0.3833, 0.9221], ["Si", 0.1925, 0.038, 0.7392], ["O", 0.2066, 0.8006, 0.8408], ["O", 0.2859, 0.3108, 0.7115], ["Ta", 0.6982, 0.0632, 0.4871], ["O", 0.8748, 0.4741, 0.7833], ["O", 0.5182, 0.725, 0.7451], ["Si", 0.4923, 0.8722, 0.6281], ["O", 0.452, 0.789, 0.8769], ["O", 0.5675, 0.9711, 0.6511], ["O", 0.5154, 0.3463, 0.6851], ["O", 0.3793, 0.3826, 0.4405], ["Si", 0.9927, 0.7042, 0.9206], ["O", 0.8715, 0.8849, 0.9875], ["O", 0.4771, 0.5642, 0.906], ["Si", 0.8774, 0.454, 0.4768], ["O", 0.0451, 0.0476, 0.4575], ["O", 0.2205, 0.7894, 0.467], ["O", 0.5425, 0.9917, 0.8907], ["O", 0.1781, 0.3061, 0.4787], ["O", 0.4958, 0.1448, 0.9606], ["Si", 0.5088, 0.8982, 0.5357], ["O", 0.5691, 0.746, 0.6253], ["O", 0.0859, 0.6444, 0.8036], ["Si", 0.2094, 0.4084, 0.6887]]}, "structure_after_r2scan": {"lattice_angstrom": [[11.229, 0.0, 0.0], [0.0, 11.229, 0.0], [0.0, 0.0, 33.496]], "sites_fractional": [["Ge", 0.9903, 0.9746, 0.4109], ["Ge", 0.2471, 0.2926, 0.4276], ["Ge", 0.9718, 0.5068, 0.4079], ["Ge", 0.2772, 0.79, 0.4167], ["Ge", 0.4871, 0.0006, 0.4127], ["Ge", 0.7589, 0.2598, 0.4166], ["Ge", 0.4786, 0.4828, 0.4242], ["Ge", 0.7577, 0.8015, 0.419], ["Ge", 0.3518, 0.1376, 0.3816], ["Ge", 0.372, 0.6241, 0.3808], ["Ge", 0.8731, 0.123, 0.3756], ["Ge", 0.847, 0.6416, 0.3726], ["Si", 0.1259, 0.3889, 0.3774], ["Si", 0.1358, 0.8795, 0.3718], ["Si", 0.6196, 0.3805, 0.3795], ["Si", 0.6249, 0.8907, 0.3726], ["Si", 0.2527, 0.0072, 0.3342], ["Si", 0.2519, 0.5038, 0.3357], ["Si", 0.7516, 0.0031, 0.3329], ["Si", 0.7439, 0.4955, 0.3347], ["Ge", 0.0048, 0.2536, 0.3363], ["Ge", 0.0019, 0.7487, 0.3348], ["Ge", 0.4953, 0.2511, 0.3382], ["Ge", 0.5019, 0.7497, 0.3368], ["Ge", 0.1264, 0.1236, 0.2933], ["Ge", 0.3736, 0.3764, 0.2933], ["Ge", 0.1264, 0.6236, 0.2933], ["Ge", 0.3736, 0.8764, 0.2933], ["Ge", 0.6264, 0.1236, 0.2933], ["Ge", 0.8736, 0.3764, 0.2933], ["Ge", 0.6264, 0.6236, 0.2933], ["Ge", 0.8736, 0.8764, 0.2933], ["Ge", 0.0014, 0.9986, 0.2505], ["Ge", 0.2486, 0.2514, 0.2505], ["Ge", 0.0014, 0.4986, 0.2505], ["Ge", 0.2486, 0.7514, 0.2505], ["Ge", 0.5014, 0.9986, 0.2505], ["Ge", 0.7486, 0.2514, 0.2505], ["Ge", 0.5014, 0.4986, 0.2505], ["Ge", 0.7486, 0.7514, 0.2505], ["Ge", 0.3736, 0.1236, 0.2086], ["Ge", 0.3736, 0.6236, 0.2086], ["Ge", 0.8736, 0.1236, 0.2086], ["Ge", 0.8736, 0.6236, 0.2086], ["Si", 0.1264, 0.3764, 0.2086], ["Si", 0.1264, 0.8764, 0.2086], ["Si", 0.6264, 0.3764, 0.2086], ["Si", 0.6264, 0.8764, 0.2086], ["Si", 0.2486, 0.9986, 0.1676], ["Si", 0.2486, 0.4986, 0.1676], ["Si", 0.7486, 0.9986, 0.1676], ["Si", 0.7486, 0.4986, 0.1676], ["Ge", 0.0014, 0.2514, 0.1676], ["Ge", 0.0014, 0.7514, 0.1676], ["Ge", 0.5014, 0.2514, 0.1676], ["Ge", 0.5014, 0.7514, 0.1676], ["Ge", 0.1264, 0.1236, 0.1257], ["Ge", 0.3736, 0.3764, 0.1257], ["Ge", 0.1264, 0.6236, 0.1257], ["Ge", 0.3736, 0.8764, 0.1257], ["Ge", 0.6264, 0.1236, 0.1257], ["Ge", 0.8736, 0.3764, 0.1257], ["Ge", 0.6264, 0.6236, 0.1257], ["Ge", 0.8736, 0.8764, 0.1257], ["Ge", 0.0103, 0.993, 0.0855], ["Ge", 0.2462, 0.252, 0.0841], ["Ge", 0.0022, 0.4979, 0.0819], ["Ge", 0.2538, 0.7469, 0.0808], ["Ge", 0.5033, 0.996, 0.0818], ["Ge", 0.7484, 0.2498, 0.0834], ["Ge", 0.4991, 0.4971, 0.082], ["Ge", 0.7474, 0.7511, 0.082], ["Ge", 0.3659, 0.119, 0.0439], ["Ge", 0.3702, 0.6133, 0.0363], ["Ge", 0.8775, 0.1147, 0.0475], ["Ge", 0.8686, 0.6166, 0.0405], ["Si", 0.1295, 0.3756, 0.0399], ["Si", 0.1366, 0.8814, 0.0404], ["Si", 0.6225, 0.3691, 0.0408], ["Si", 0.6302, 0.8793, 0.0372], ["Si", 0.2347, 0.0258, 0.9974], ["Si", 0.2665, 0.4654, 0.9949], ["Si", 0.7836, 0.9857, 0.0018], ["Si", 0.7249, 0.5073, 0.0013], ["Ge", 0.0194, 0.2198, 0.0067], ["Ge", 0.9801, 0.7755, 0.0083], ["Ge", 0.4725, 0.2559, 0.0019], ["Ge", 0.527, 0.723, 0.9994], ["O", 0.9711, 0.5426, 0.4606], ["Ta", 0.6724, 0.5973, 0.6118], ["Si", 0.9279, 0.1438, 0.7253], ["O", 0.7865, 0.7047, 0.7746], ["Si", 0.2627, 0.8328, 0.5091], ["O", 0.2892, 0.7076, 0.5342], ["O", 0.4618, 0.2406, 0.7728], ["O", 0.2957, 0.457, 0.6639], ["O", 0.4869, 0.3806, 0.8373], ["O", 0.566, 0.7568, 0.521], ["O", 0.0481, 0.7234, 0.9648], ["O", 0.5522, 0.6541, 0.8058], ["O", 0.1766, 0.8911, 0.7107], ["O", 0.3993, 0.2223, 0.8932], ["Ta", 0.9189, 0.5997, 0.7873], ["O", 0.5517, 0.066, 0.455], ["O", 0.3, 0.6814, 0.9189], ["O", 0.1182, 0.9326, 0.6352], ["Ta", 0.6867, 0.3185, 0.6668], ["O", 0.9146, 0.8378, 0.4184], ["O", 0.6039, 0.9886, 0.5304], ["O", 0.6702, 0.3281, 0.7917], ["Ta", 0.0955, 0.3101, 0.5268], ["O", 0.9282, 0.0648, 0.9095], ["O", 0.1859, 0.6874, 0.6138], ["O", 0.8465, 0.6568, 0.5972], ["O", 0.1294, 0.1191, 0.9877], ["O", 0.9284, 0.236, 0.6888], ["Si", 0.4398, 0.697, 0.9104], ["O", 0.9336, 0.886, 0.574], ["Si", 0.8964, 0.654, 0.6443], ["O", 0.1655, 0.6659, 0.6936], ["O", 0.4859, 0.4666, 0.7644], ["O", 0.0825, 0.6059, 0.8992], ["O", 0.7337, 0.3585, 0.7188], ["O", 0.736, 0.4765, 0.8865], ["O", 0.9418, 0.2409, 0.9614], ["Ta", 0.0162, 0.0008, 0.5108], ["Ta", 0.6339, 0.7677, 0.7688], ["Ta", 0.9708, 0.274, 0.6321], ["O", 0.7958, 0.934, 0.6475], ["Si", 0.0585, 0.5734, 0.7004], ["O", 0.3721, 0.5326, 0.5911], ["Ta", 0.9338, 0.7345, 0.5425], ["O", 0.9853, 0.8288, 0.8989], ["O", 0.3698, 0.3675, 0.9826], ["Ta", 0.4186, 0.4129, 0.6285], ["O", 0.9467, 0.3562, 0.507], ["O", 0.0592, 0.6296, 0.5486], ["O", 0.3809, 0.282, 0.605], ["O", 0.4101, 0.8685, 0.4266], ["O", 0.0631, 0.0914, 0.7317], ["Si", 0.9253, 0.9483, 0.8812], ["Ta", 0.9488, 0.9413, 0.6257], ["Ta", 0.6458, 0.6182, 0.4988], ["O", 0.6616, 0.8738, 0.7262], ["O", 0.3583, 0.819, 0.6503], ["O", 0.8648, 0.6417, 0.9213], ["O", 0.6445, 0.5659, 0.5591], ["O", 0.7449, 0.4724, 0.4876], ["O", 0.4995, 0.764, 0.949], ["Ta", 0.4448, 0.3976, 0.8915], ["Ta", 0.4279, 0.1957, 0.7202], ["O", 0.1962, 0.523, 0.9586], ["O", 0.8302, 0.0417, 0.7166], ["O", 0.7715, 0.4311, 0.963], ["Ta", 0.1871, 0.9493, 0.8358], ["Si", 0.2166, 0.6449, 0.8179], ["O", 0.0245, 0.9788, 0.8458], ["O", 0.2077, 0.0014, 0.7836], ["O", 0.3168, 0.6278, 0.783], ["O", 0.775, 0.2516, 0.9104], ["Ta", 0.4164, 0.0769, 0.9173], ["O", 0.9622, 0.6223, 0.7317], ["O", 0.6888, 0.7153, 0.8784], ["O", 0.6957, 0.1609, 0.6577], ["O", 0.8749, 0.3729, 0.43], ["O", 0.3876, 0.9046, 0.5101], ["O", 0.7613, 0.0754, 0.9639], ["O", 0.2919, 0.0109, 0.8722], ["O", 0.7431, 0.9265, 0.4566], ["Ta", 0.6227, 0.867, 0.8656], ["Ta", 0.1938, 0.7998, 0.6601], ["O", 0.1256, 0.302, 0.6536], ["O", 0.1619, 0.9138, 0.5295], ["O", 0.1941, 0.4373, 0.5459], ["O", 0.8689, 0.6126, 0.8419], ["Si", 0.8521, 0.157, 0.9364], ["O", 0.5172, 0.5404, 0.4718], ["O", 0.6105, 0.8855, 0.8101], ["O", 0.8054, 0.672, 0.5191], ["O", 0.6921, 0.6949, 0.4513], ["O", 0.9898, 0.5492, 0.6574], ["O", 0.7664, 0.621, 0.6623], ["O", 0.3139, 0.0702, 0.7201], ["O", 0.6007, 0.449, 0.6321], ["O", 0.9697, 0.7765, 0.6525], ["Si", 0.5282, 0.3563, 0.7922], ["O", 0.4669, 0.8782, 0.5823], ["O", 0.3053, 0.0013, 0.9555], ["O", 0.5613, 0.0946, 0.7146], ["O", 0.0883, 0.1427, 0.5338], ["O", 0.2873, 0.4257, 0.9042], ["Ta", 0.6836, 0.9977, 0.6876], ["O", 0.9544, 0.1103, 0.6199], ["Si", 0.7876, 0.333, 0.7637], ["O", 0.8546, 0.0497, 0.5156], ["O", 0.7397, 0.2059, 0.4654], ["O", 0.874, 0.2183, 0.7639], ["Si", 0.4563, 0.6063, 0.7731], ["O", 0.788, 0.9281, 0.8679], ["O", 0.6336, 0.6093, 0.9871], ["O", 0.8181, 0.3608, 0.6326], ["Si", 0.2205, 0.5616, 0.9075], ["O", 0.5741, 0.3573, 0.9267], ["Si", 0.7872, 0.6108, 0.8819], ["O", 0.2534, 0.5692, 0.8555], ["O", 0.0191, 0.318, 0.5812], ["Ta", 0.2252, 0.596, 0.5684], ["O", 0.9688, 0.8344, 0.5002], ["O", 0.1129, 0.4478, 0.715], ["Si", 0.716, 0.3793, 0.9217], ["Si", 0.1869, 0.0142, 0.7346], ["O", 0.2107, 0.7884, 0.83], ["O", 0.2852, 0.2912, 0.7151], ["Ta", 0.6972, 0.0495, 0.4869], ["O", 0.8677, 0.4443, 0.7792], ["O", 0.5076, 0.6909, 0.7369], ["Si", 0.4857, 0.8385, 0.6278], ["O", 0.4716, 0.7885, 0.8744], ["O", 0.5626, 0.9319, 0.6529], ["O", 0.5052, 0.3047, 0.6792], ["O", 0.3794, 0.3691, 0.4396], ["Si", 0.997, 0.6996, 0.921], ["O", 0.8742, 0.8811, 0.9878], ["O", 0.4865, 0.562, 0.9005], ["Si", 0.8771, 0.4398, 0.4757], ["O", 0.0451, 0.035, 0.4575], ["O", 0.2187, 0.7859, 0.4657], ["O", 0.5512, 0.9996, 0.8946], ["O", 0.1739, 0.2909, 0.4752], ["O", 0.4932, 0.1509, 0.9611], ["Si", 0.5077, 0.8811, 0.5356], ["O", 0.5598, 0.7108, 0.6248], ["O", 0.0831, 0.6163, 0.8007], ["Si", 0.2025, 0.3707, 0.6873]]}, "definitions": "The barrier for holes is the channel's valence edge less the insulator's, and that for electrons is the insulator's conduction edge less the channel's. By our own rule, the glass's valence edge passes over one filled level for every 20 anions, which in oxides usually puts it 0.2 to 0.7 eV under the highest, and with nitrogen can put it further. Its conduction edge passes over up to as many empty levels that are spread over fewer than ten atoms.", "run_times": ["r²SCAN and HSE06 on the channel's crystal in our DFT code (8 atoms): 227 s on 16 vCPUs (AMD EPYC).", "melt, quench and vibrations of the glass with PET-MAD, 6 runs (104 atoms): 1,718 to 2,191 s each on 4 vCPUs (AMD EPYC).", "r²SCAN relaxation of the glass in our DFT code, 6 runs (104 atoms): 182 to 539 s each on 16 vCPUs (AMD EPYC, Intel Xeon).", "levels of the glass in our DFT code, once with HSE06 and twice with dielectric-dependent PBE0, 6 runs (104 atoms): 229 to 577 s each on 16 vCPUs (AMD EPYC, Intel Xeon).", "melt and quench of the insulator on the channel with PET-MAD, 10 runs (234 atoms): 808 to 2,080 s each on 16 vCPUs (AMD EPYC).", "r²SCAN relaxation of the stack in our DFT code, 10 runs (234 atoms): 269 to 484 s each on 16 vCPUs (AMD EPYC, Intel Xeon)."]}